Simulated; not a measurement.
{"series": "addition to dangling bonds, as the cover of the other sites changes (reaction: GeCl₂(g) → GeCl₂*; crystal: Si; face: (001)-2×1; at the two atoms of one dimer (bare Ge and bare Ge))", "what_changes": "the cover of the other sites", "about": "These values are gathered from the members' own records, and the series may have further members that aren't given here. A pair of members is compared in the methods that have both. The methods disagree on it if two put it in opposite orders, each by more than any stated margin, and it's otherwise too close to tell if one is within that margin. Signs are counted likewise. A percentage is null where the mean size is within the margin. Agreement between methods doesn't show that they're right.", "quantities": [{"quantity": "the reaction energy, in eV", "methods_and_checks": [{"for": ["Cl", "none"], "about": "Plane-wave PAW DFT on slabs in the DFT code, with no zero-point terms. A learned potential proposed the structures, r²SCAN+rVV10 converged them, and any other method is a single point on those. This sort of step missed our check against measurements. Against the measured activation energy of acetylene's sticking on Si(001), with zero-point terms added and the lowest of our mechanisms, r²SCAN+rVV10 was 0.50 eV too low (311% of its size). On the same structures the error was 0.48 eV (302%) in HSE06-D3(BJ), 0.41 eV (255%) in rev-vdW-DF2, 0.01 eV (6%) in RPBE. An apparent activation energy of sticking is only a rough measure of the saddle's energy from the gas. RPBE has no dispersion term, so can put a state that dispersion binds, as it does a large adsorbed molecule, far too high. The methods' agreement is therefore also counted without it."}, {"for": ["H"], "about": "Plane-wave PAW DFT on slabs in the DFT code, with no zero-point terms. A learned potential proposed the structures, r²SCAN+rVV10 converged them, and any other method is a single point on those. This sort of step missed our check against measurements. Against the measured activation energy of acetylene's sticking on Si(001), with zero-point terms added and the lowest of our mechanisms, r²SCAN+rVV10 was 0.50 eV too low (311% of its size). On the same structures the error was 0.48 eV (302%) in HSE06-D3(BJ), 0.41 eV (255%) in rev-vdW-DF2, 0.01 eV (6%) in RPBE. An apparent activation energy of sticking is only a rough measure of the saddle's energy from the gas. RPBE has no dispersion term, so can put a state that dispersion binds, as it does a large adsorbed molecule, far too high. The methods' agreement is therefore also counted without it. A value “on a cluster” is a hybrid's on the slab, corrected to the named method on a cluster that is cut from it, and so isn't independent of that hybrid's."}], "members": [{"member": "Cl", "r²SCAN+rVV10": -1.29, "HSE06-D3(BJ)": -1.32, "rev-vdW-DF2": -0.79, "RPBE": 0.02, "ωB97M-V": -1.0}, {"member": "H", "r²SCAN+rVV10": -1.58, "HSE06-D3(BJ)": -1.62, "rev-vdW-DF2": -1.11, "RPBE": -0.53, "ωB97M-V on a cluster": -1.32}, {"member": "none", "r²SCAN+rVV10": -1.36, "HSE06-D3(BJ)": -1.39, "rev-vdW-DF2": -0.93, "RPBE": -0.37}], "agreement": {"margin": 0.03, "all methods but RPBE and ωB97M-V on a cluster": {"on_each_member's_sign": {"agree": 3, "disagree": 0}, "on_each_pair's_order": {"agree": 3, "disagree": 0}}, "all methods": {"on_each_member's_sign": {"agree": 2, "disagree": 0, "too_close_to_tell": 1}, "on_each_pair's_order": {"agree": 3, "disagree": 0}}, "HSE06-D3(BJ) against r²SCAN+rVV10": {"on_each_member's_sign": {"agree": 3, "disagree": 0}, "on_each_pair's_order": {"agree": 3, "disagree": 0}, "mean_difference": -0.0333, "mean_absolute_difference_as_percent_of_the_mean_size": 2.4, "mean_absolute_difference_in_changes_between_members_as_percent_of_their_mean_size": 3.4}, "rev-vdW-DF2 against r²SCAN+rVV10": {"on_each_member's_sign": {"agree": 3, "disagree": 0}, "on_each_pair's_order": {"agree": 3, "disagree": 0}, "mean_difference": 0.467, "mean_absolute_difference_as_percent_of_the_mean_size": 33.1, "mean_absolute_difference_in_changes_between_members_as_percent_of_their_mean_size": 24.1}, "RPBE against r²SCAN+rVV10": {"on_each_member's_sign": {"agree": 2, "disagree": 0, "too_close_to_tell": 1}, "on_each_pair's_order": {"agree": 3, "disagree": 0}, "mean_difference": 1.12, "mean_absolute_difference_as_percent_of_the_mean_size": 79.2, "mean_absolute_difference_in_changes_between_members_as_percent_of_their_mean_size": 110.3}}}]}